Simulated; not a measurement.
{"step": "HCN* → CH* + N*", "covered_by": "Si*, 6 in the cell, or 3.9 a nm²", "face": "NbSi₂(10-12)", "about": "Part of a network of reactions for the thermal atomic layer deposition of NbSi2 on itself. The slab was cut from the crystal at rev-vdW-DF2's lattice (a = 4.810, c = 6.607 Å), and is 7.6 Å thick, with its lowest 52% of atoms held and Si outermost. In rev-vdW-DF2 it had the lowest surface energy, by only 1 to 3%, of 24 endings of 6 low-index faces that aren't polar, each in its smallest cell, at chemical potentials midway between those of the film's equilibria with its two neighbouring solids. In rev-vdW-DF2's tests of this slab with Cl, CO and an adatom, a finer k-mesh than the energies' moved an energy of adsorption by up to 0.006 eV (0.5%), a wider cell (where the site was the same) by 0.01 eV (1.0%), and more held layers by 0.03 eV (2.5%), where the percentages are of those energies' mean size.", "method": "Plane-wave PAW DFT in our DFT code. rev-vdW-DF2 made the structures and vibrations, from starts that learned potentials proposed, and r²SCAN+rVV10, optB88-vdW and RPBE are single points on those structures. optB88-vdW is close kin to rev-vdW-DF2, so their agreement shows little. RPBE has no dispersion, so it binds large fragments too weakly, to the slab and to each other. A star marks what is adsorbed. Energies are electronic, with no zero-point energy unless they say so. PET-MAD ran with D3 dispersion. The slab is Nb27Si60, with its lowest 45 atoms held, in a cell of 1.53 nm² by 22.5 Å, with a dipole correction. Its k-mesh is 2×2 shifted for structures and 3×3 shifted for energies, which are extrapolated from a Gaussian smearing of 0.2 eV. Each energy had a search for lower electronic states. rev-vdW-DF2's also tested for a magnet, and the other methods have spin only where it found one. In a bond or a structure the slab's atoms are marked (s) and the layer's (l), and z is from the slab's highest atom under the layer alone. Atoms count as bonded within 1.22 times the sum of their covalent radii plus 0.1 Å, and hollows of different stacking aren't told apart. Wavenumbers are with the slab held still, so by the reduced mass the stretch of a bond to one of its atoms is too low, by up to about half where that atom is much the lighter. The layer is held still too, so the stretch of a heavy atom's bond to one of its light atoms can be several times too low. The layer serves as the surface. Its atoms stay near their places in the lowest arrangement found in which all touch the slab, and none of the slab's moves by over about 1.8 Å. Each energy is taken against that layer alone. Whatever the equation names is added to the whole layer. Whether such a layer would form, or last at a process's temperature, isn't tested here. Each reactant and product is at its lowest found, in a cell of its own with the whole layer.", "the_layer_alone_in_rev-vdW-DF2": {"copies_by_their_bonds": {"Si to 3 Nb and 3 Si": 3, "Si to 2 Nb and 1 Si": 1, "Si to 1 Nb and 2 Si": 1, "Si to 2 Nb and 2 Si": 1}, "contacts_of_bonding_length_between_copies": {"Si–Si": 3}, "it_rebuilds_the_face": "It moves atoms of the slab by up to about 1.4 Å."}, "search": "The learned potential PET-MAD began 18 scans and 40 guesses with the bonds half made, and refined the lowest. DFT tried 1 of its lowest paths, and a lower one may exist. Moves between sites are taken to be faster than the step.", "known_errors": ["Against 15 barriers of small molecules on Ru, Rh, Ir and NiAl, derived from measurements (three are those of functionals that match molecular beams, one of them RPBE), the mean absolute error was 0.41 eV (46% of the mean size) in rev-vdW-DF2, 0.50 (55%) in r²SCAN+rVV10, 0.35 (39%) in optB88-vdW and 0.16 (18%) in RPBE. On average rev-vdW-DF2 put the 7 from the gas 0.56 eV (77%) too low, the 5 splittings on the surface 0.29 eV (31%) too low and the 3 recombinations 0.28 eV (22%) too high. In rev-vdW-DF2, 29 differences between them of over 0.2 eV (0.87 on average) were 58% off, and 86% had the right sign. So rev-vdW-DF2 missed our pass mark (0.2 eV and 25%, with differences under 50% off and 85% right in sign). RPBE met it. Trends between faces are barely tested. No measured case had a halogen, a precursor or a large ligand, or was on Mo or a silicide.", "That check is of clean faces. Among spectators only two values were checked, water's binding among O on Ru and CO's barrier to burning among O on Rh (with 0.44 of a layer, against the measured 0.5), and the mean absolute error was 0.18 eV (20% of the mean size) in rev-vdW-DF2, 0.33 (37%) in r²SCAN+rVV10, 0.18 (21%) in optB88-vdW and 0.27 (30%) in RPBE. These are too few for a pass.", "A lower arrangement may exist. A fragment that is no step's reactant has seldom had such a start.", "Of 161 random states and tops on covered faces, a search twice as long from another seed found one lower by over 0.1 eV for 29 (18%), by 1.12 eV at most, and only a higher one for 25. It found one for 1 of the 2 that had none.", "In 14 random cases with no spin in the narrower cells, VASP's r²SCAN+rVV10 gave the saddles' heights over their two ends within 0.008 eV of this program's on average (1.0% of their mean size), and 0.04 eV at worst."], "outcome": "The top is a saddle that was converged on DFT's forces, with a negative curvature along its mode. DFT relaxations from its two sides gave the structures before and after it. Those could stop at 0.05 eV/Å, so either may be a shelf and no true minimum.", "top_above_the_reactants_eV": {"covered": {"rev-vdW-DF2": 1.13, "r²SCAN+rVV10": 1.14, "optB88-vdW": 1.12, "RPBE": 1.07, "range": "0.07 eV, 6% of their mean size (0.02 eV without RPBE)"}, "clean": {"rev-vdW-DF2": 0.93, "r²SCAN+rVV10": 1.04, "optB88-vdW": 0.93, "RPBE": 0.95}}, "top_above_the_free_molecule_eV": {"covered": {"rev-vdW-DF2": -0.46, "r²SCAN+rVV10": -0.55, "optB88-vdW": -0.49, "RPBE": 0.39, "range": "0.94 eV, 199% of their mean size (0.09 eV without RPBE)", "signs": "differ, but only by RPBE's"}, "clean": {"rev-vdW-DF2": -1.25, "r²SCAN+rVV10": -1.26, "optB88-vdW": -1.19, "RPBE": -0.42}}, "top_above_the_products_eV": {"covered": {"rev-vdW-DF2": 2.11, "r²SCAN+rVV10": 2.0, "optB88-vdW": 2.13, "RPBE": 2.14, "range": "0.14 eV, 7% of their mean size (0.13 eV without RPBE)"}, "clean": {"rev-vdW-DF2": 1.63, "r²SCAN+rVV10": 1.8, "optB88-vdW": 1.72, "RPBE": 1.6}}, "reaction_energy_eV": {"covered": {"rev-vdW-DF2": -0.97, "r²SCAN+rVV10": -0.86, "optB88-vdW": -1.02, "RPBE": -1.07, "range": "0.21 eV, 21% of their mean size (0.16 eV without RPBE)", "signs": "agree"}, "clean": {"rev-vdW-DF2": -0.7, "r²SCAN+rVV10": -0.76, "optB88-vdW": -0.79, "RPBE": -0.65}}, "rise_of_the_top_from_the_clean_face_eV": {"rev-vdW-DF2": 0.79, "r²SCAN+rVV10": 0.71, "optB88-vdW": 0.71, "RPBE": 0.81, "range": "0.10 eV, 13% of their mean size (0.08 eV without RPBE)", "signs": "agree"}, "rates": {"about": "By transition-state theory, at kT/h over the highest in free energy of the top and the two sides, with no tunnelling, diffusion or count of equivalent paths. Where two fragments meet, a constant is per site, and is to be multiplied by both coverages. The adsorbate's atoms vibrate harmonically on a rigid slab, with imaginary modes and those under 50 cm⁻¹ raised to that, which understates the entropy of what is loosely bound. They leave out the layer's own vibrations and the entropy of its arrangements.", "°C": [200, 300, 400], "forward": {"rev-vdW-DF2_zero_point_change_to_the_top_eV": -0.08, "rev-vdW-DF2_prefactor_over_the_top_at_300_°C_per_s": "1.5e+13", "log10_rate_constant_per_s": {"rev-vdW-DF2": [1.9, 4.0, 5.4], "r²SCAN+rVV10": [1.8, 3.9, 5.3], "optB88-vdW": [2.1, 4.1, 5.5], "RPBE": [2.6, 4.5, 5.9], "range": [0.8, 0.6, 0.6], "range_without_RPBE": [0.3, 0.2, 0.2]}}, "backward": {"rev-vdW-DF2_zero_point_change_to_the_top_eV": -0.04, "rev-vdW-DF2_prefactor_over_the_top_at_300_°C_per_s": "8.0e+12", "log10_rate_constant_per_s": {"rev-vdW-DF2": [-9.1, -5.2, -2.5], "r²SCAN+rVV10": [-8.0, -4.4, -1.8], "optB88-vdW": [-9.4, -5.5, -2.7], "RPBE": [-9.5, -5.5, -2.8], "range": [1.5, 1.1, 1.0], "range_without_RPBE": [1.4, 1.1, 0.9]}}, "from_the_gas": {"about": "Of an ideal gas that is trapped at every collision, and then either leaves or takes this step, on 15 sites a nm².", "collisions_per_site_and_s_at_10_Pa": [16000.0, 14000.0, 13000.0], "log10_chance_per_collision": {"rev-vdW-DF2": [-0.1, -0.4, -0.8], "r²SCAN+rVV10": [0.0, -0.1, -0.3], "optB88-vdW": [0.0, -0.3, -0.6], "RPBE": [-8.4, -7.6, -7.1], "range": [8.4, 7.5, 6.8], "range_without_RPBE": [0.1, 0.3, 0.5]}}}, "in_rev-vdW-DF2": {"apart": {"HCN*": "C to 2 Si; N to 1 Nb and 2 Si", "CH*": "C to 1 Nb and 2 Si", "N*": "N to 2 Nb and 2 Si"}, "along_the_path": {"before": {"eV_against_the_top_on_the_structures_mesh": -1.08, "parting_C1–N3_Å": 1.49, "bonded": "C to 2 Si; N to 1 Nb and 2 Si"}, "top": {"eV_against_the_top_on_the_structures_mesh": 0.0, "parting_C1–N3_Å": 2.24, "bonded": "C to 2 Si; N to 1 Nb and 2 Si"}, "after": {"eV_against_the_top_on_the_structures_mesh": -1.64, "parting_C1–N3_Å": 2.95, "bonded": "C to 1 Nb and 2 Si; N to 1 Nb and 3 Si"}}, "at_the_top": {"bonds_to_the_slab_Å": {"C1–Si(l)": [1.84], "C1–Si(s)": [1.88], "N3–Si(s)": [1.77, 1.78], "N3–Nb(s)": [2.27]}, "own_bonds_Å": {"C1–H2": 1.1}, "bader_charge_e": -3.17, "bader_charges_e": {"C1": -1.4, "H2": 0.08, "N3": -1.85}, "work_function_eV": {"the_layer_alone": 4.78, "with_it": 4.52}, "wavenumbers_cm-1": "323i 314 377 512 547 616 672 899 3051", "structure_Å": "C1 0.00 0.00 1.19; H2 -0.10 0.34 2.22; N3 -1.71 0.74 -0.06; Si(s) 1.23 0.61 -0.09; Si(l) -0.43 -1.57 0.33; Nb(s) -1.70 -0.62 -1.87; Si(s) -0.92 2.06 -0.93; Si(s) -3.48 0.64 -0.15"}}, "doubts": ["Some of these results are doubtful; see the notes after them."], "notes_on_the_results": {"doubts": ["CH* moves distant atoms of the slab or the layer by up to 0.71 Å, so its energy may include a change of the face itself.", "In rev-vdW-DF2 1 of 3 starts of CH* didn't stay as they were. The lowest of those moved an atom of the surface by 1.7 Å, 0.28 eV below the given state, which may be short-lived.", "N* moves an atom of the slab or the layer by 1.17 Å, so it doesn't simply lie on the face as that was cut.", "N* on the clean face moves an atom of the slab by 0.78 Å, so it doesn't simply lie on the face as that was cut."]}, "run_times": ["a search for a fragment's layers with the learned potential PET-MAD (120 atoms): 4,608 s on 16 vCPUs (AMD EPYC).", "anneals by molecular dynamics, and relaxations with a learned potential, and not DFT (93 atoms): 89 s on one shared H100.", "relaxations with a learned potential, and not DFT (93 atoms): 1 s on one shared H100.", "rev-vdW-DF2 relaxation of a slab in our DFT code, 5 runs (93 atoms): 47 to 55 s each on 16 vCPUs (AMD EPYC).", "rev-vdW-DF2 single point on a slab in our DFT code, with a search for lower electronic states, 4 runs (93 to 96 atoms): 47 to 425 s each on 16 vCPUs (AMD EPYC, Intel Xeon).", "a search for a fragment's poses with the learned potential PET-MAD (96 atoms): 199 s on 16 vCPUs (AMD EPYC).", "a search for a step's saddles with the learned potential PET-MAD (96 atoms): 1,830 s on 16 vCPUs (Intel Xeon).", "rev-vdW-DF2 search for a saddle and its ends in our DFT code, with the learned potential PET-MAD choosing the steps (96 atoms): 456 s on 16 vCPUs (AMD EPYC).", "r²SCAN+rVV10 single point on a slab in our DFT code, with a search for lower electronic states, 2 runs (93 to 96 atoms): 144 to 394 s each on 16 vCPUs (AMD EPYC, Intel Xeon).", "optB88-vdW single point on a slab in our DFT code, with a search for lower electronic states, 2 runs (93 to 96 atoms): 40 to 58 s each on 16 vCPUs (AMD EPYC).", "RPBE single point on a slab in our DFT code, with a search for lower electronic states, 2 runs (93 to 96 atoms): 31 to 65 s each on 16 vCPUs (AMD EPYC, Intel Xeon).", "rev-vdW-DF2 force constants of an adsorbate by finite differences in our DFT code (96 atoms): 806 s on 16 vCPUs (AMD EPYC)."]}